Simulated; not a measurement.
{"formula": "Na4ThNp3S8", "space_group": "R-3m", "property": "orbital make-up of the electronic states", "method": {"name": "r²SCAN, with Löwdin's projections of the states", "program": "our DFT code", "known_error": "In our tests on 61 crystals, our DFT code and VASP agreed within 0.05 eV on a centre and 1 point on a share nine times in ten, but another choice of orbitals often changes a share by 10 to 60% of itself, and typically moves a centre by 0.1 eV, or by 0.3 for an early metal's d and 0.7 for a metal's p."}, "notes": ["Our DFT code projects the states on free atoms' orbitals, made orthogonal by Löwdin's method, and our own script averages over energy, so counts and shares are approximate.", "A shell's centre is the mean energy of the middle 80% of its filled states, over all its element's atoms, and its marks are the means around their 10% and 90% points. Its count includes its share of the bonds, so a formally empty shell has one too.", "Energies are from the Fermi level, and states are counted down to −12 eV, or −17 for Th 6d, Np 6d and S 3p. A shell may have gaps between its marks, so its centre is a mean and needn't be a level. Weight in a distant band can pull a mark far out, and the centre too.", "In reality the 5f states of Np are much changed by spin–orbit coupling and by correlation, which are left out, so their figures are only a rough guide.", "Densities of states are of both spins, and are converged to about 5%, except beside narrow peaks and in dips. Those at the Fermi level are averaged over about 0.1 eV, so beside a steep edge they take in its tail.", "The rest of the states lies in shells that aren't named, such as most elements' outer s, or in no orbital, as between the atoms. Most metals' empty p shells aren't projected on, so their neighbours' counts and shares take in part of that weight.", "The d shells of Th and Np are wide enough to take in part of the neighbours' states, so their weight in the filled states and at the Fermi level can be too high.", "The f shell of Th is empty in the free atom, so its count is mixed in from other states, and its weight in the filled states and at the Fermi level depends much on the projection.", "These states are calculated without spin–orbit coupling, which would split Th 5f and Th 6d.", "The remaining notes are on the crystal's structure and ground state.", "A partly filled 5f shell has several states in r²SCAN, and a calculation can end in one that is up to 0.1 eV per atom above the lowest, with another gap and another ranking of the magnetic orders. In our tests, r²SCAN's volumes for metals with moments on uranium, plutonium or americium ran from 6% too small to 15% too large.", "The ground state's moments on neptunium are the spins alone, without the orbital moments that spin–orbit coupling brings. The real moments on neptunium, and their order, may be quite different, and in many such metals they vanish.", "r²SCAN can give a metal moments that are too large, or that the real one lacks, and can choose the wrong order."], "caution": "The crystal's structure or ground state is in some doubt; see the notes after the results.", "structure": {"cell": {"a": 8.157, "c": 19.992}, "sites": [["Na", "3a", 0, 0, 0], ["Na", "9e", 0.5, 0, 0], ["Th", "3b", 0, 0, 0.5], ["Np", "9d", 0.5, 0, 0.5], ["S", "6c", 0, 0, 0.2449], ["S", "18h", 0.1682, 0.8318, 0.0878]], "relaxed_in": "r²SCAN", "starting_structure": "a calculated one from the Alexandria database"}, "values": {"filled_shells": {"Th 6d": {"electrons_per_atom": 2.3, "centre_eV": null, "lower_mark_eV": null, "upper_mark_eV": -1.7}, "Th 5f": {"electrons_per_atom": 0.6, "centre_eV": -3.59, "lower_mark_eV": -4.9, "upper_mark_eV": -0.9}, "Np 6d": {"electrons_per_atom": 2.0, "centre_eV": null, "lower_mark_eV": null, "upper_mark_eV": -2.1}, "Np 5f": {"electrons_per_atom": 4.2, "centre_eV": -1.45, "lower_mark_eV": -2.8, "upper_mark_eV": -1.2}, "S 3p": {"electrons_per_atom": 4.7, "centre_eV": -4.31, "lower_mark_eV": -5.4, "upper_mark_eV": -3.5}}, "states_at_the_fermi_level_per_eV_per_atom": 0.35, "mean_states_per_eV_per_atom_in_ranges_from_the_fermi_level": {"−1.5 to 0 eV": 0.41, "−0.3 to 0 eV": 0.18, "0 to 0.3 eV": 0.5, "0 to 1.5 eV": 1.07}, "shares_at_the_fermi_level_percent": {"Np 6d": 34, "Np 5f": 32, "Th 6d": 12, "S 3p": 8, "Th 5f": 7, "the rest": 7}, "states_at_the_fermi_level_per_eV_per_atom_of_its_element": {"Th 6d": 0.7, "Th 5f": 0.37, "Np 6d": 0.64, "Np 5f": 0.61, "S 3p": 0.055}}, "ground_state": {"method": "r²SCAN", "program": "our DFT code", "energy_above_hull_meV_per_atom": 20, "magnetic_order": "ferromagnetic", "kind_of_order_is_decided_in_this_method": false}, "notes_on_the_results": {"notes": ["Part of Th 6d lies far down, among the s bands, which pull its lower mark down to −13.5 eV, and can pull its centre too, which comes out at −5.51 eV, so neither is given as a value.", "Part of Np 6d lies far down, among the s bands, which pull its lower mark down to −13.9 eV, and can pull its centre too, which comes out at −5.61 eV, so neither is given as a value.", "Within 1.5 eV of the Fermi level the density of states, per eV and atom and averaged over about 0.1 eV, is highest (2.72) at the upper end of that range. Unaveraged, it is under 0.002, as in a gap or a very light band, from about −0.93 to −0.53 eV.", "The remaining notes are on the crystal's structure and ground state.", "The magnetic order is undecided, since the lowest states are too close to rank with confidence.", "The ground state's Fermi level lies about 0.5 eV above a gap of about 0.4 eV, with 1 electron between them for every 16 atoms. DFT can miss strong correlation in the 5f bands of neptunium, so the real states at the Fermi level may be quite different."]}, "run_times": {"this_property": ["Our DFT code, r²SCAN single point with density of states (16 atoms, 6×6×6 k-mesh, 10×10×10 k-mesh for the density of states, spin-polarised): 8.1 min on 16 vCPUs (Intel Xeon)."]}}